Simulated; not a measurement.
{"formula": "La3Al2", "space_group": "P4/mbm", "property": "plasma frequency and Fermi velocity", "method": {"name": "r²SCAN", "program": "The DFT code and BoltzTraP2 26.3.1", "known_error": "In our tests on 28 metals, its plasma frequencies missed the measured ones by 13% in the median and were mostly too high, most of all in the magnets Fe and FeSn, at 1.7 and 2.6 times the measured."}, "notes": ["BoltzTraP2 interpolated the bands from 180 irreducible k-points. The sums over the Fermi surface are at 300 K, without spin–orbit coupling. The plasma frequency is Drude's, unscreened. All electrons are taken to have one mean free path λ, which isn't calculated. Correlations that make electrons heavier are left out."], "values": {"plasma_frequency_eV": 2.85, "rms_fermi_velocity_1e5_m_per_s": 3.25, "resistivity_times_mean_free_path_1e-16_ohm_m2": 21.4, "lowest_plasma_frequency_eV": 2.19, "highest_plasma_frequency_eV": 3.13, "resistivity_times_mean_free_path_along_best_axis_1e-16_ohm_m2": 18.0, "resistivity_times_mean_free_path_along_worst_axis_1e-16_ohm_m2": 34.1}, "structure": {"cell": {"a": 8.14, "c": 4.762}, "sites": [["La", "2a", 0, 0, 0], ["La", "4h", 0.174, 0.674, 0.5], ["Al", "4g", 0.3856, 0.8856, 0]], "relaxed_in": "r²SCAN", "starting_structure": "a calculated one from the Alexandria database"}, "ground_state": {"method": "r²SCAN", "program": "dft", "energy_above_hull_meV_per_atom": 75, "magnetic_order": "none"}, "notes_on_the_results": {"notes": ["The plasma frequency is 3.13 eV in the ab plane and 2.19 along c, with a root mean square of 2.85. On their own k-mesh, these sums have 0.93 states per eV and atom at the Fermi level.", "The resistivity times λ is 18.0 × 10⁻¹⁶ Ω m² in the ab plane and 34.1 along c, with a harmonic mean of 21.4.", "The remaining notes are on the crystal's structure and ground state.", "Another structure of this formula, one from Alexandria in space group Immm, lies 65 meV per atom below the crystal."]}, "run_times": {"this_property": ["r²SCAN single point with band energies (10 atoms, 144 k-points, bands at 36 k-points): 25 s on 4 vCPUs (Intel Xeon).", "r²SCAN single point with band energies, 4 runs (10 atoms, 144 k-points): from 12 s (bands at 180 k-points) to 33 s (bands at 320 k-points) on 16 vCPUs (Intel Xeon), summing to 85 s.", "BoltzTraP2, band interpolation and Boltzmann transport, 3 runs (10 atoms, 12 bands): from 3 s (36 irreducible k-points) to 3 s (180 irreducible k-points) on 4 vCPUs (Intel Xeon), summing to 9 s.", "Together these used 25 vCPU-minutes."]}}